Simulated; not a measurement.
{"formula": "Mn2As", "space_group": "Pm", "property": "relaxed structure and formation energy", "method": {"name": "r²SCAN", "program": "dft", "known_error": "On magnetic metals in our tests, it missed measured formation enthalpies by 0.08 eV per atom and volumes by 2% on average. Its competing phases and elements may have used any of our builds. Put on one zero, their energies agreed within 0.13 meV per atom in nine of ten, but about one magnetic run in fifty ended in another state."}, "notes": ["A learned potential took the relaxation's first steps, and DFT finished it. No distortion of lower symmetry was looked for, except any that an order of spins or orbitals brings, so the crystal may be unstable against one.", "The hull is built from a list of measured and predicted phases of these elements, in the same method. Most of those were relaxed by a learned potential and then loosely by DFT, which in a few left the potential's cell as it was.", "In our tests the cohesive energies of 22 transition metals missed by 0.4 eV per atom on average, and a compound carries its elements' errors in proportion.", "The states at the Fermi level are averaged over about 0.1 eV.", "A label such as Mn1 counts that element's sites, in the structure's order.", "The formation energy is relative to antiferromagnetic δ-Mn (lower in r²SCAN than its usual form) and black As (not its usual form).", "r²SCAN can give a metal moments that are too large, or that the real one lacks, and can choose the wrong order.", "r²SCAN's large moments on Mn made several metals' volumes over 5% too large in our tests."], "caution": "Some of these results are doubtful; see the notes after them.", "values": {"formation_energy_eV_per_atom": -0.324, "energy_above_hull_meV_per_atom": 40, "cohesive_energy_eV_per_atom": 3.43, "band_gap_eV": 0.0, "states_at_fermi_level_per_eV_per_atom": 0.49, "unenhanced_sommerfeld_coefficient_mJ_per_K2_per_mol_of_atoms": 1.16, "density_g_per_cm3": 6.68, "volume_Å3_per_atom": 15.32, "magnetic_order": "antiferromagnetic", "kind_of_order_is_decided_in_this_method": false, "net_moment_μB_per_formula_unit": 0.0, "dimensions_of_bonding": 3, "is_polar": true, "nearest_neighbours_Å": {"Mn–As": 2.43}, "neighbours": {"Mn1 and Mn2": "4 As at 2.43 to 2.54 Å and 8 Mn at 2.81 to 3.03 Å [MnAs₄ tetrahedron, angles 97 to 117°]", "Mn3": "4 As (1 at 2.43, 1 at 2.46 and 2 at 2.49 Å) and 8 Mn at 2.81 to 3.01 Å [MnAs₄ tetrahedron, angles 97 to 116°]", "Mn4": "5 As (1 at 2.68, 2 at 2.72 and 2 at 2.74 Å) and 6 Mn (2 at 2.85, 2 at 2.97 and 2 at 3.01 Å)", "Mn5 and Mn6": "5 As at 2.63 to 2.79 Å and 7 Mn at 2.88 to 3.23 Å", "As1": "9 Mn at 2.46 to 2.72 Å [AsMn₉ tricapped trigonal prism]", "As2": "9 Mn (3 at 2.43 to 2.44 and 6 at 2.74 to 2.79 Å)", "As3": "9 Mn at 2.49 to 2.68 Å [AsMn₉ tricapped trigonal prism]"}, "lowest_mixture_of_other_formulas": [{"formula": "Mn3As2", "space_group": "Ibam", "share_of_atoms": 0.556, "formation_energy_eV_per_atom": -0.43, "structure_is_from": "our own calculations"}, {"formula": "Mn3As", "space_group": "Cmcm", "share_of_atoms": 0.444, "formation_energy_eV_per_atom": -0.275, "structure_is_from": "the Materials Project"}], "energy_above_that_mixture_meV_per_atom": 37}, "measured": ["Measured on Mn2As (P4/nmm): volume 14.86 Å³/atom (diffraction)."], "structure": {"cell": {"a": 6.475, "b": 3.769, "c": 6.492, "beta": 119.52}, "sites": [["Mn", "1a", 0, 0, 0], ["Mn", "1a", 0.237, 0, 0.7268], ["Mn", "1a", 0.4989, 0, 0.2386], ["Mn", "1b", 0.2468, 0.5, 0.4024], ["Mn", "1b", 0.6552, 0.5, 0.9811], ["Mn", "1b", 0.8378, 0.5, 0.5988], ["As", "1a", 0.5811, 0, 0.6513], ["As", "1a", 0.909, 0, 0.3224], ["As", "1b", 0.2496, 0.5, 0.9908]], "relaxed_in": "r²SCAN", "before_relaxation": {"source": "a calculated one from the Materials Cloud three-dimensional crystals database, as copied in the data set Massive Atomic Diversity", "space_group": "P-62m", "cell": {"a": 6.32, "c": 3.381}, "sites": [["Mn", "3f", 0.3986, 0, 0], ["Mn", "3g", 0.7403, 0, 0.5], ["As", "1a", 0, 0, 0], ["As", "2d", "1/3", "2/3", 0.5]]}}, "notes_on_the_results": {"notes": ["The crystal's relaxation began in space group P-62m with 9 atoms in the primitive cell, and didn't keep that symmetry.", "Through their 4 As, Mn1 to Mn3 each share edges with 8 Mn, and corners with 16 Mn (Mn–As–Mn 97 to 143°). Through their 5 As, Mn4 to Mn6 each share edges with 12 Mn, and corners with 16 Mn (Mn–As–Mn 118 to 142°).", "The crystal lies 40 meV per atom above another structure of this formula, a measured one (COD 9008324) in space group P4/nmm. That structure has a formation energy of −0.364 eV per atom and 15.7 Å³ per atom, and is listed with 6 atoms in its primitive cell. On its own mesh of k-points, that structure's gap is zero in r²SCAN (a full calculation may find another magnetic order, and a gap that differs by about 1 eV).", "The magnetic order is undecided, since the lowest states are too close to rank with confidence."]}, "run_times": {"relaxation_and_ground_state": ["r²SCAN single point, 19 runs (9 atoms, spin-polarised): from 14 s (112 k-points) to 54 s (896 k-points) on 4 vCPUs (AMD EPYC), summing to 9.4 min.", "r²SCAN single point, 19 runs (spin-polarised): from 14 s (18 atoms, 6×6×6 k-mesh, light settings) to 2.1 min (18 atoms, 448 k-points) on 16 vCPUs (AMD EPYC), summing to 8.2 min.", "r²SCAN relaxation, 5 runs (spin-polarised): from 21 s (9 atoms, 360 k-points, 6 steps) to 60 s (18 atoms, 150 k-points, 7 steps) on 16 vCPUs (AMD EPYC), summing to 3.2 min.", "r²SCAN single point with band energies (18 atoms, 448 k-points, bands at 232 k-points, spin-polarised): 2.1 min on 16 vCPUs (AMD EPYC).", "Together these used 4.2 vCPU-hours."]}}